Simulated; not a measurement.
{"formula": "Ca3Zn2Bi4", "space_group": "C2/m", "property": "orbital make-up of the electronic states", "method": {"name": "r²SCAN+rVV10, with Löwdin's projections of the states", "program": "our DFT code", "known_error": "In our tests on 61 crystals, our DFT code and VASP agreed within 0.05 eV on a centre and 1 point on a share nine times in ten, but another choice of orbitals often changes a share by 10 to 60% of itself, and typically moves a centre by 0.1 eV, or by 0.3 for an early metal's d and 0.7 for a metal's p."}, "notes": ["Our DFT code projects the states on free atoms' orbitals, made orthogonal by Löwdin's method, and our own script averages over energy, so counts and shares are approximate.", "A shell's centre is the mean energy of the middle 80% of its filled states, over all its element's atoms, and its marks are the means around their 10% and 90% points. Its count includes its share of the bonds, so a formally empty shell has one too.", "In our tests against measurement (in arXiv:1505.05245 and arXiv:2007.11150), r²SCAN put the d states of Zn and Cd 1.6 to 3.2 eV too high.", "Energies are from the Fermi level, and states are counted down to −17 eV. A shell may have gaps between its marks, so its centre is a mean and needn't be a level. Weight in a distant band can pull a mark far out, and the centre too.", "Densities of states are of both spins, and are converged to about 5%, except beside narrow peaks and in dips. Those at the Fermi level are averaged over about 0.1 eV, so beside a steep edge they take in its tail.", "The rest of the states lies in shells that aren't named, such as most elements' outer s, or in no orbital, as between the atoms. Most metals' empty p shells aren't projected on, so their neighbours' counts and shares take in part of that weight.", "The empty d shell of Ca is projected on for the shares, and not for the counts.", "The d shell of Ca is wide enough to take in part of the neighbours' states, so its weight at the Fermi level can be too high.", "These states are calculated without spin–orbit coupling, which would split Bi 6p."], "values": {"filled_shells": {"Zn 3d": {"electrons_per_atom": 10.0, "centre_eV": -7.44, "lower_mark_eV": -7.5, "upper_mark_eV": -7.4}, "Bi 6s": {"electrons_per_atom": 1.9, "centre_eV": -10.93, "lower_mark_eV": -12.0, "upper_mark_eV": -7.8}, "Bi 6p": {"electrons_per_atom": 4.4, "centre_eV": -2.3, "lower_mark_eV": -4.6, "upper_mark_eV": -0.7}}, "states_at_the_fermi_level_per_eV_per_atom": 0.23, "mean_states_per_eV_per_atom_in_ranges_from_the_fermi_level": {"−1.5 to 0 eV": 0.48, "−0.3 to 0 eV": 0.26, "0 to 0.3 eV": 0.18, "0 to 1.5 eV": 0.21}, "shares_at_the_fermi_level_percent": {"Bi 6p": 73, "Ca 3d": 17, "Bi 6s": 2, "Zn 3d": 1, "the rest": 8}, "states_at_the_fermi_level_per_eV_per_atom_of_its_element": {"Ca 3d": 0.12, "Zn 3d": 0.009, "Bi 6s": 0.01, "Bi 6p": 0.38}}, "structure": {"cell": {"a": 16.52, "b": 4.589, "c": 7.226, "beta": 113.34}, "sites": [["Ca", "2a", 0, 0, 0], ["Ca", "4i", 0.1348, 0, 0.6185], ["Zn", "4i", 0.3327, 0, 0.0216], ["Bi", "4i", 0.2114, 0, 0.2251], ["Bi", "4i", 0.4904, 0, 0.7001]], "relaxed_in": "r²SCAN+rVV10", "starting_structure": "a calculated one from the Alexandria database"}, "ground_state": {"method": "r²SCAN+rVV10", "program": "our DFT code", "energy_above_hull_meV_per_atom": 33, "magnetic_order": "none"}, "notes_on_the_results": {"notes": ["Within 1.5 eV of the Fermi level the density of states, per eV and atom and averaged over about 0.1 eV, is highest (0.74) at −1.15 eV. Within 1.5 eV of the Fermi level it is lowest (0.11) at +0.55 eV."]}, "run_times": {"this_property": ["Our DFT code, r²SCAN+rVV10 single point with density of states, 2 runs (9 atoms, 384 k-points, 2,250-point k-mesh for the density of states): 66 to 68 s each on 16 vCPUs (AMD EPYC).", "Of these, the runs added for the analysis of the shells (methods run: r²SCAN+rVV10) used 18 vCPU-minutes.", "Of these, the runs added for the analysis of the Fermi level (methods run: r²SCAN+rVV10) used 18 vCPU-minutes.", "A calculation may also rest on runs that weren't added for it."]}}